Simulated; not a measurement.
{"formula": "C3H4LiN7O", "space_group": "P-1", "property": "band gap under pressure", "method": {"name": "r²SCAN+rVV10, from cells of slightly less and more volume with the shape and atoms relaxed, at 0 K", "program": "dft", "known_error": "In our tests of r²SCAN on nine mostly stiff crystals without moments, the gap's dE/d ln V was on average 1.0 eV from the measured one and its dE/dP 7 meV per GPa, though a soft crystal's error per GPa can be many times that."}, "notes": ["Its molecules, chains or layers are only weakly bound to one another, so the modulus, and any slope per GPa, is rough.", "The remaining notes are on the crystal's structure and ground state.", "The gap in r²SCAN+rVV10 is typically 20 to 30% too narrow, by our tests."], "caution": "Some of these results are doubtful; see the notes after them.", "structure": {"cell": {"a": 3.385, "b": 9.813, "c": 10.438, "alpha": 115.7, "beta": 89.79, "gamma": 99.26}, "sites": [["Li", "2i", 0.0112, 0.3208, 0.0007], ["C", "2i", 0.0815, 0.7614, 0.3146], ["C", "2i", 0.2056, 0.5496, 0.3126], ["C", "2i", 0.2854, 0.7755, 0.5478], ["O", "2i", 0.4545, 0.2152, 0.0009], ["N", "2i", 0.0266, 0.6554, 0.1828], ["N", "2i", 0.1058, 0.5213, 0.1815], ["N", "2i", 0.1945, 0.6998, 0.4006], ["N", "2i", 0.2611, 0.9222, 0.6256], ["N", "2i", 0.37, 0.9456, 0.7574], ["N", "2i", 0.4025, 0.707, 0.6227], ["N", "2i", 0.4531, 0.8191, 0.7557], ["H", "2i", 0.0414, 0.8796, 0.3529], ["H", "2i", 0.29, 0.4699, 0.3493], ["H", "2i", 0.4156, 0.114, 0.9153], ["H", "2i", 0.4645, 0.1954, 0.0865]], "relaxed_in": "r²SCAN+rVV10", "starting_structure": "a measured one from the Crystallography Open Database"}, "values": {"gap_slope_with_pressure_meV_per_GPa": 10.0, "gap_slope_with_log_volume_eV": -0.24, "least_direct_gap_slope_with_log_volume_eV": 0.18, "hydrostatic_bulk_modulus_GPa": 23.8}, "ground_state": {"method": "r²SCAN+rVV10", "program": "dft", "energy_above_hull_meV_per_atom": 234, "band_gap_eV": 4.05, "magnetic_order": "none"}, "notes_on_the_results": {"notes": ["With 2% less and more volume (steps of 0.02 in ln V), and the shape and atoms relaxed, the pressure changes by +0.51 and −0.45 GPa, which is a bulk modulus of 23.8 GPa. Each 1% of volume changes a by 0.47%, b by 0.37% and c by 0.22%, and the angles too.", "The r²SCAN+rVV10 gap changes by +6 meV when squeezed and by −4 meV when stretched, so dE/d ln V is −0.24 eV and dE/dP is 10.0 meV per GPa.", "The least direct gap changes by −4 meV when squeezed and by +3 meV when stretched, so its dE/d ln V is 0.18 eV and its dE/dP is −7.4 meV per GPa.", "A slope of under 1 eV in the volume is within the method's error, so even its sign is unsure."]}, "run_times": {"this_property": ["r²SCAN+rVV10 relaxation in a fixed cell, 11 runs (32 atoms, 144 k-points): from 16 s (1 step) to 53 s (8 steps) on 16 vCPUs (AMD EPYC), summing to 7.2 min.", "r²SCAN+rVV10 single point with band energies, 3 runs (32 atoms, bands at 64 k-points): from 10 s (42 k-points) to 12 s (40 k-points) on 16 vCPUs (AMD EPYC), summing to 33 s.", "Together these used 2.1 vCPU-hours."]}}